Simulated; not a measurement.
{"formula": "Co(PO4)(OH)", "space_group": "P-1", "property": "effective masses", "method": {"name": "r²SCAN+U without spin–orbit coupling or phonons, as the bare bands' conductivity masses, averaged over each edge's carriers at 300 K", "program": "The DFT code and BoltzTraP2 26.3.1"}, "notes": ["A carrier's mass is the harmonic mean over directions.", "The distance to the next band is the least at one k-point, among the states within 0.1 eV of the edge.", "The moments are held in their order, which a real crystal may have lost at 300 K. Another order, even of nearly the same energy, can halve or double a heavy mass.", "These masses can depend strongly on the U, and with the same U two codes differed by a quarter in one of our tests. Real carriers in such a crystal may hop as small polarons, which are left out.", "The remaining notes are on the crystal's structure and ground state.", "In our tests on oxides, the gap in r²SCAN with a U missed measured ones by 0.5 eV on average, and was about as often too wide as too narrow.", "r²SCAN+U can choose the wrong magnetic order, or give one to a crystal that really has none."], "caution": "Some of these results are doubtful; see the notes after them.", "structure": {"cell": {"a": 5.043, "b": 5.053, "c": 6.849, "alpha": 106.26, "beta": 107.28, "gamma": 101.13}, "sites": [["Co", "1a", 0, 0, 0], ["Co", "1b", 0, 0, 0.5], ["H", "2i", 0.3181, 0.9455, 0.3072], ["P", "2i", 0.3169, 0.6724, 0.758], ["O", "2i", 0.0824, 0.6753, 0.8581], ["O", "2i", 0.1061, 0.9132, 0.252], ["O", "2i", 0.2557, 0.3629, 0.5995], ["O", "2i", 0.3144, 0.8791, 0.6266], ["O", "2i", 0.3783, 0.2359, 0.0685]], "relaxed_in": "r²SCAN+U (U = 2.3 eV on Co)", "starting_structure": "a calculated one from the Alexandria database"}, "values": {"electron_mass_mₑ": 8.6, "electron_masses_by_direction_mₑ": {"at 25° from [110]": 4.8, "at 12° from [1−11]": 12, "at 11° from [1−1−1]": 18}, "electron_density_of_states_mass_mₑ": 6.6, "effective_density_of_conduction_states_at_300_K_per_cm3": 4.2e+20, "distance_to_the_next_conduction_band_of_its_spin_eV": 0.02, "hole_mass_mₑ": 4.9, "hole_masses_by_direction_mₑ": {"at 19° from the normal to the ac plane": 3.1, "at 28° from [1−11]": 4.1, "at 17° from [10−1]": 23}, "hole_density_of_states_mass_mₑ": 9.0, "effective_density_of_valence_states_at_300_K_per_cm3": 6.8e+20, "distance_to_the_next_valence_band_of_its_spin_eV": 0.0}, "ground_state": {"method": "r²SCAN+U", "program": "dft", "energy_above_hull_meV_per_atom": 127, "magnetic_order": "antiferromagnetic"}, "notes_on_the_results": {"notes": ["HSE06 puts a band edge in another valley, so the masses may differ from these.", "The gap of these bands, 0.98 eV, is well under HSE06's, 2.04, but HSE06 can overstate the gaps of such compounds, so either may be the nearer.", "The magnetic cell is twice as large as the crystal's primitive cell. That folds the bands, so the next band can be the same one, brought from another wavevector."], "on_the_method": {"known_error": "We have no test on magnets or on bands as narrow as its electrons' and holes', whose masses depend strongly on the functional and the U, and whose real carriers often hop as small polarons."}}, "run_times": {"this_property": ["r²SCAN+U single point with band energies, 5 runs (32 atoms, 144 k-points, spin-polarised): from 24 s (bands at 100 k-points) to 2.2 min (bands at 300 k-points) on 16 vCPUs, summing to 5.5 min.", "BoltzTraP2, band interpolation and Boltzmann transport (32 atoms, 18 bands, 617 irreducible k-points): 11 s on 4 vCPUs (AMD EPYC).", "Together these used 88 vCPU-minutes."]}}